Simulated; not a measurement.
{"formula": "RbNaCdTe2", "space_group": "I-4m2", "property": "refractive index and optical absorption", "method": {"name": "r²SCAN+rVV10 by independent particles, moved to HSE06's gap, without excitons, local fields, phonons or spin–orbit coupling", "program": "dft", "known_error": "In our tests on 54 crystals with direct gaps over 1.2 eV, it missed the refractive index measured below the gap by 3% on average, while Abbe numbers were about a quarter too high, and absorption near the edge was often only half the measured."}, "notes": ["If p, d or f levels of Te form a band edge, spin–orbit coupling mixes them, which can shrink the spread between polarisations.", "The onsets share the error of HSE06's gap. In our tests on 150 semiconductors to which it gave 1 to 4 eV, HSE06 missed the measured gap by 0.3 eV on average, and was up to about 1 eV too narrow in ionic ones.", "The remaining notes are on the crystal's structure and ground state.", "The gap in r²SCAN+rVV10 is typically 20 to 30% too narrow, by our tests.", "With spin–orbit coupling a gap in r²SCAN+rVV10 is usually too narrow, so it needn't be nearer the real one than the gap without."], "caution": "Some of these results are doubtful; see the notes after them.", "structure": {"cell": {"a": 4.712, "c": 15.343}, "sites": [["Rb", "2a", 0, 0, 0], ["Na", "2c", 0, 0.5, 0.25], ["Cd", "2d", 0, 0.5, 0.75], ["Te", "4e", 0, 0, 0.3651]], "relaxed_in": "r²SCAN+rVV10", "starting_structure": "a calculated one from the Alexandria database"}, "values": {"refractive_index_at_long_wavelengths": 2.4, "electronic_permittivity": 5.76, "refractive_index_at_589_nm": 2.74, "refractive_index_at_589_nm_by_polarisation": {"across c": 2.69, "along c": 2.84}, "birefringence_at_long_wavelengths": 0.075, "birefringence_at_589_nm": 0.15, "abbe_number": null, "onset_of_direct_absorption_at_1_per_μm_eV": 1.95, "onset_above_band_gap_eV": 0.09, "onset_of_direct_absorption_at_10_per_μm_eV": 2.87, "direct_absorption_at_589_nm_per_μm": 1.7, "efficiency_of_an_ideal_solar_cell_0.5_μm_thick_by_direct_absorption_percent": 22.4}, "ground_state": {"method": "r²SCAN+rVV10", "program": "dft", "energy_above_hull_meV_per_atom": 10, "magnetic_order": "none"}, "notes_on_the_results": {"notes": ["Every transition is moved up by 0.33 eV, which makes the least direct gap 1.86 eV, as in HSE06. That is also its band gap.", "The transition across r²SCAN+rVV10's least direct gap, at Γ, is allowed: its Kane energy 2|p|²/m is 2.91 eV, as a mean over polarisations (0.00 across c and 8.7 along c).", "Some polarisation reaches 1 per μm at 1.87 eV, and at 2.18 eV all of them do, a spread of 0.31 eV. By axis, it is first reached at 2.18 eV across c and 1.87 eV along c.", "Up to 9 eV, the mean ε₂, smoothed by 0.1 eV, has peaks of 6.8 at 3.6 eV and 10 at 5.2 eV.", "Light of 589 nm lies above the direct gap, so the index there is the real part of a complex one, which we haven't tested and which can change fast with the wavelength. The mean index rises by 0.1663 from 656 to 486 nm, for an Abbe number of 10.5, which doesn't count, since the crystal absorbs at or near those wavelengths.", "Sunlight (AM1.5G) offers 18.1 mA/cm² above the band gap of 1.86 eV, of which a film 500 nm thick on a mirror, with no reflection at its front, absorbs 15.7. With only the radiative loss of a perfect absorber with that gap, a film's efficiency would be 22.4%.", "Spin–orbit coupling, which is left out, narrows the least direct gap by 0.20 eV, and may move the onsets by as much. The absorption at 589 nm could then be much stronger."]}, "run_times": {"this_property": ["HSE06 single point with band energies (5 atoms, 75 k-points, bands at 3 k-points): 22 s on 16 vCPUs (Intel Xeon).", "r²SCAN+rVV10 single point with independent-particle optics (5 atoms, 100 k-points, 50-point k-mesh for the optics, 65 bands, k·p interpolation between the k-points): 43 s on 4 vCPUs (Intel Xeon).", "r²SCAN+rVV10 single point with independent-particle optics (5 atoms, 100 k-points, 1 k-point for the optics, 11 empty bands): 23 s on 4 vCPUs (Intel Xeon).", "Together these used 10 vCPU-minutes."]}}